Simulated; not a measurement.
{"formula": "Cr2S2ICl", "space_group": "Pmm2", "property": "magnetic ground state among collinear orders", "method": {"name": "r²SCAN+rVV10", "program": "dft", "known_error": "On insulators without a U in our tests, it told rightly whether a magnet has a net moment or is an antiferromagnet in 124 of 135, missed measured ordered moments by 0.4 μB on average, and gave an order to 9 of 22 that really have none. Its competing phases and elements may have used any of our builds. Put on one zero, their energies agreed within 0.13 meV per atom in nine of ten, but about one magnetic run in fifty ended in another state."}, "notes": ["The moments are spins alone, and a site's is that within a sphere whose radius is about 0.4 of its atom's shortest bond.", "A label such as Cr1 counts that element's sites, in the structure's order.", "The values with spin–orbit coupling rest on a further run, with no atom moved and the spins started along c. All the others leave it out.", "Without a U, the gap in r²SCAN+rVV10 of a compound with moments on an open d shell can be several times too narrow.", "With spin–orbit coupling a gap in r²SCAN+rVV10 is usually too narrow, so it needn't be nearer the real one than the gap without."], "caution": "Some of these results are doubtful; see the notes after them.", "structure": {"cell": {"a": 3.562, "b": 4.737, "c": 8.099}, "sites": [["Cr", "1a", 0, 0, 0], ["Cr", "1d", 0.5, 0.5, 0.2487], ["S", "1b", 0, 0.5, 0.0509], ["S", "1c", 0.5, 0, 0.1986], ["I", "1b", 0, 0.5, 0.496], ["Cl", "1c", 0.5, 0, 0.8025]], "relaxed_in": "r²SCAN+rVV10", "starting_structure": "a calculated one, made by putting other elements into a structure from the Materials Project or the Crystallography Open Database and relaxing it with the learned potential PET-OMat"}, "values": {"magnetic_order": "ferromagnetic", "kind_of_order_is_decided_in_this_method": false, "net_moment_μB_per_formula_unit": 6.0, "magnetisation_T": 0.51, "site_moments_μB": {"Cr1": 2.8, "Cr2": 2.77, "S1": -0.1, "S2": -0.12}, "with_spin_orbit": {"sizes_of_spin_moments_μB": {"Cr": 2.79}, "net_spin_moment_μB_per_formula_unit": 6.0}, "without_it_on_the_same_k_points": {"sizes_of_spin_moments_μB": {"Cr": 2.79}, "net_spin_moment_μB_per_formula_unit": 6.0}, "list_of_orders": [{"order": "parallel spins", "energy_meV_per_magnetic_atom": 0}, {"order": "spins opposed in none of the Cr1–Cr1 pairs at 3.56 Å, none of the Cr2–Cr2 pairs at 3.56 Å, none of the Cr1–Cr2 pairs at 3.58 Å, none of the Cr1–Cr1 pairs at 4.74 Å, none of the Cr2–Cr2 pairs at 4.74 Å and all of the Cr1–Cr2 pairs at 6.77 Å", "energy_meV_per_magnetic_atom": 0.2}, {"order": "spins opposed in none of the Cr1–Cr1 pairs at 3.56 Å, none of the Cr2–Cr2 pairs at 3.56 Å, 1/4 of the Cr1–Cr2 pairs at 3.58 Å, half of the Cr1–Cr1 pairs at 4.74 Å, half of the Cr2–Cr2 pairs at 4.74 Å and 3/4 of the Cr1–Cr2 pairs at 6.77 Å", "energy_meV_per_magnetic_atom": 23}, {"order": "spins opposed in none of the Cr1–Cr1 pairs at 3.56 Å, none of the Cr2–Cr2 pairs at 3.56 Å, half of the Cr1–Cr2 pairs at 3.58 Å, all of the Cr1–Cr1 pairs at 4.74 Å, all of the Cr2–Cr2 pairs at 4.74 Å and half of the Cr1–Cr2 pairs at 6.77 Å", "energy_meV_per_magnetic_atom": 42}]}, "ground_state": {"method": "r²SCAN+rVV10", "program": "dft", "energy_above_hull_meV_per_atom": 16}, "notes_on_the_results": {"notes": ["By their coarse meshes of k-points, the list's energies can be several meV off.", "The magnetic order is undecided, since the lowest states are too close to rank with confidence. One of them has opposed spins and no net moment, and the values are for another. The pairs that S bridges at over 140° are Cr–S–Cr at 4.74 Å (160 to 161°).", "This is the lowest state found from 15 collinear starts. The list's distances and energies, per Cr, are from rougher runs with fewer k-points, on the structure relaxed from parallel spins. With the full k-points, and relaxed only where that promised a gain, the best other state lies 0.2 meV per Cr higher. The list leaves out further states, from +39 up."]}}